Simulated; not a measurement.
{"formula": "MgTi2MnIr2Al2", "space_group": "P-4m2", "property": "orbital make-up of the electronic states", "method": {"name": "r²SCAN, with Löwdin's projections of the states", "program": "our DFT code", "known_error": "In our tests on 61 crystals, our DFT code and VASP agreed within 0.05 eV on a centre and 1 point on a share nine times in ten, but another choice of orbitals often changes a share by 10 to 60% of itself, and typically moves a centre by 0.1 eV, or by 0.3 for an early metal's d and 0.7 for a metal's p."}, "notes": ["Our DFT code projects the states on free atoms' orbitals, made orthogonal by Löwdin's method, and our own script averages over energy, so counts and shares are approximate.", "A shell's centre is the mean energy of the middle 80% of its filled states, over all its element's atoms, and its marks are the means around their 10% and 90% points. Its count includes its share of the bonds, so a formally empty shell has one too.", "Energies are from the Fermi level, and states are counted down to −12 eV, or −17 for Ti 3d and Al 3p. A shell may have gaps between its marks, so its centre is a mean and needn't be a level. Weight in a distant band can pull a mark far out, and the centre too.", "Densities of states are of both spins, and are converged to about 5%, except beside narrow peaks and in dips. Those at the Fermi level are averaged over about 0.1 eV, so beside a steep edge they take in its tail.", "The rest of the states lies in shells that aren't named, such as most elements' outer s, or in no orbital, as between the atoms. Most metals' empty p shells aren't projected on, so their neighbours' counts and shares take in part of that weight.", "These states are calculated without spin–orbit coupling, which would split Ir 5d.", "The remaining notes are on the crystal's structure and ground state.", "r²SCAN can give a metal moments that are too large, or that the real one lacks, and can choose the wrong order."], "structure": {"cell": {"a": 4.379, "c": 6.158}, "sites": [["Mg", "1a", 0, 0, 0], ["Ti", "2g", 0, 0.5, 0.2554], ["Mn", "1c", 0.5, 0.5, 0.5], ["Ir", "1b", 0.5, 0.5, 0], ["Ir", "1d", 0, 0, 0.5], ["Al", "2g", 0, 0.5, 0.7439]], "relaxed_in": "r²SCAN", "starting_structure": "a calculated one from the Open Quantum Materials Database"}, "values": {"filled_shells": {"Ti 3d": {"electrons_per_atom": 3.0, "centre_eV": -2.33, "lower_mark_eV": -5.1, "upper_mark_eV": -0.6}, "Mn 3d": {"electrons_per_atom": 5.6, "centre_eV": -3.11, "lower_mark_eV": -4.8, "upper_mark_eV": -0.9}, "Ir 5d": {"electrons_per_atom": 8.1, "centre_eV": -3.53, "lower_mark_eV": -5.1, "upper_mark_eV": -2.0}, "Al 3p": {"electrons_per_atom": 2.8, "centre_eV": -3.61, "lower_mark_eV": -6.3, "upper_mark_eV": -0.9}}, "states_at_the_fermi_level_per_eV_per_atom": 0.24, "mean_states_per_eV_per_atom_in_ranges_from_the_fermi_level": {"−1.5 to 0 eV": 0.53, "−0.3 to 0 eV": 0.29, "0 to 0.3 eV": 0.3, "0 to 1.5 eV": 0.7}, "shares_at_the_fermi_level_percent": {"Ti 3d": 42, "Mn 3d": 31, "Ir 5d": 11, "Al 3p": 9, "the rest": 8}, "states_at_the_fermi_level_per_eV_per_atom_of_its_element": {"Ti 3d": 0.41, "Mn 3d": 0.6, "Ir 5d": 0.1, "Al 3p": 0.085}}, "ground_state": {"method": "r²SCAN", "program": "our DFT code", "energy_above_hull_meV_per_atom": 13, "magnetic_order": "antiferromagnetic"}, "notes_on_the_results": {"notes": ["Within 1.5 eV of the Fermi level the density of states, per eV and atom and averaged over about 0.1 eV, is highest (1.44) at +1.25 eV. Within 1.5 eV of the Fermi level it is lowest (0.23) at −0.05 eV."]}, "run_times": {"this_property": ["Our DFT code, r²SCAN single point with density of states (16 atoms, 6×6×6 k-mesh, 11×11×11 k-mesh for the density of states, spin-polarised): 56 s on 16 vCPUs (AMD EPYC)."]}}